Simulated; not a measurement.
{"material": "amorphous Si₇₃Ba₁₇Ge₁₀ oxide", "nominal_atomic_percent": {"Ba": 6.01, "Ge": 3.53, "O": 64.66, "Si": 25.8}, "how_its_cells_were_made": "The learned potential PET-MAD-S 1.6 cooled 6 melts of about 100 atoms (starting temperature 3700 to 4300 K) at 82 to 94 K/ps, with its pressure corrected to DFT's, to 45% of their starting temperature, and then to 300 K in a few ps. VASP, in r²SCAN+rVV10 without spin, then relaxed each glass's atoms and volume at 0 K. Springs kept the hot anions from pairing. So fast a quench leaves more disorder than a real glass has, and the composition may really crystallise or unmix.", "cell": "Number 4 of 6. One cell's values scatter about the glass's.", "atoms_in_the_cell": {"Ba": 6, "Ge": 3, "O": 64, "Si": 26}, "structure": {"method": "A learned potential's quench, last relaxed in r²SCAN+rVV10 by our DFT code.", "cubic_cell_side_angstrom": 11.516, "positions_angstrom": {"Ba": [[6.54, 6.26, 5.25], [7.74, 6.66, 0.1], [2.09, 7.91, 6.03], [1.58, 0.12, 9.36], [11.15, 10.38, 1.82], [8.55, 11.44, 9.65]], "Ge": [[3.62, 8.65, 9.72], [10.96, 9.71, 7.61], [0.13, 2.55, 0.39]], "O": [[10.68, 1.21, 9.15], [3.01, 9.55, 11.12], [6.14, 8.78, 3.91], [8.79, 9.13, 3.57], [4.4, 9.92, 8.83], [0.98, 6.16, 1.6], [2.52, 1.06, 6.71], [5.59, 4.66, 2.56], [0.19, 3.35, 10.35], [4.43, 0.02, 0.5], [4.76, 4.69, 10.11], [5.41, 3.17, 7.39], [11.5, 6.87, 9.45], [3.05, 0.07, 4.32], [8.98, 0.83, 2.23], [9.63, 6.91, 4.79], [7.41, 1.37, 7.94], [0.97, 2.65, 8.01], [4.58, 1.89, 5.31], [10.25, 4.19, 5.69], [6.71, 9.98, 7.68], [7.86, 3.22, 2.54], [7.01, 0.63, 0.37], [11.04, 9.55, 9.4], [0.98, 9.8, 4.01], [4.94, 4.57, 5.16], [6.96, 10.85, 2.66], [9.07, 7.97, 10.01], [8.77, 10.25, 0.67], [2.37, 5.88, 10.19], [4.59, 6.89, 3.15], [2.87, 4.88, 2.89], [4.61, 7.32, 10.24], [8.21, 8.27, 6.43], [10.01, 2.87, 0.99], [11.33, 8.16, 0.13], [9.35, 10.44, 7.28], [2.52, 10.5, 1.99], [5.22, 2.12, 10.67], [0.92, 10.38, 7.18], [3.51, 9.08, 3.94], [10.84, 8.12, 6.83], [7.88, 3.82, 6.82], [0.55, 0.89, 0.33], [1.23, 3.46, 1.42], [6.67, 3.99, 0.3], [0.76, 2.56, 5.34], [7.04, 3.61, 9.3], [10.08, 3.74, 8.31], [10.0, 5.87, 0.55], [10.24, 2.58, 3.64], [2.95, 3.59, 6.5], [4.55, 10.93, 6.42], [4.79, 8.28, 6.72], [7.93, 6.76, 2.76], [0.39, 4.62, 3.68], [1.59, 5.98, 7.53], [10.55, 7.65, 2.48], [4.06, 5.86, 0.79], [9.19, 6.0, 7.19], [2.21, 8.13, 8.87], [7.53, 10.57, 5.28], [4.74, 9.11, 1.61], [5.48, 2.16, 1.78]], "Si": [[7.96, 9.87, 6.67], [9.54, 7.32, 6.34], [5.91, 3.59, 10.41], [4.5, 3.37, 6.05], [11.15, 2.72, 8.96], [4.76, 8.49, 3.12], [7.95, 11.33, 1.46], [3.89, 5.9, 10.71], [1.33, 4.77, 2.35], [11.18, 3.49, 4.59], [7.37, 9.85, 3.85], [10.64, 8.08, 10.13], [5.11, 9.7, 7.33], [9.38, 4.39, 7.02], [6.95, 2.85, 7.81], [9.28, 2.43, 2.35], [6.43, 3.49, 1.85], [9.18, 7.53, 3.33], [5.49, 1.21, 0.47], [3.72, 0.59, 5.7], [3.69, 10.18, 0.94], [1.76, 2.52, 6.62], [11.07, 6.84, 1.13], [2.41, 10.28, 3.63], [1.49, 6.57, 8.96], [4.24, 5.51, 2.37]]}}, "density": {"method": "The volume that VASP's r²SCAN+rVV10 gave after the learned potential's quench.", "known_error": "It was 4% from the measured density (root mean square) in 45 oxide glasses and dense films.", "g_per_cm3": 3.04}, "thermal_conductivity": {"method": "Calculated by the harmonic theory of Allen and Feldman, in r²SCAN+rVV10 without spin, by our plane-wave PAW DFT code. That relaxed the cell's atoms again at its volume, to 0.003 eV/Å, and found its force constants by perturbation theory, at 500 eV and Γ. They were interpolated to 4×4×4 wavevectors, with the long-ranged forces of the Born charges. A mode's diffusivity sums its couplings to the others by the heat flux, and we gave that sum's delta function a Gaussian's standard deviation of 1.4 meV, which is four spacings of the lower half of the modes. The modes have Bose–Einstein statistics, and the structure is frozen at every temperature. Anharmonicity, the long free paths of sound waves, any electrons' heat and a film's interfaces are left out.", "known_error": "It usually reads low, and it failed its check on films. For about 55 bulk oxide glasses at room temperature, it gave a median 0.8 of the measured value, and 0.65 to 1.1 for eight in ten. About a quarter of those were measured as diffusivities, which we multiplied by our own heat capacities. For 19 oxide and nitride films the median was 0.8 too, but that range was 0.5 to 1.6, and it predicted the changes between one laboratory's films no better than assuming none. In–Zn and In–Ga–Zn oxides read 0.45 to 0.75, and no oxide of Hf or Zr could be checked. Other temperatures are nearly unchecked, and the cold values can be much lower still, as Si₃N₄'s was at 100 K.", "at_300_k_w_per_m_k": 0.672, "along_x_y_and_z_at_300_k_w_per_m_k": [0.671, 0.648, 0.696], "by_temperature_w_per_m_k": {"100 K": 0.377, "150 K": 0.492, "200 K": 0.571, "250 K": 0.628, "300 K": 0.672, "400 K": 0.734, "500 K": 0.774, "600 K": 0.8}}, "dielectric_response": {"method": "Perturbation theory in r²SCAN+rVV10 by our DFT code, on a shifted 2×2×2 mesh, with the ions' part from the harmonic modes at Γ. One soft mode can dominate that part in a cell.", "known_error": "These weren't themselves checked against measurements. In 356 oxide cells both constants were a median 2% above those of a method in VASP, whose static constant erred by about 25% against measured oxides. That one was 1.6 to 1.8 times too high for five of nine films with much La or Zr, and only 0.4 to 0.6 of the four highest measured constants, those of Nb₂O₅, SrTa₂O₆, LaLuO₃ and a bismuth borate.", "electronic_dielectric_constant": 2.4, "static_dielectric_constant": 6.79, "mean_born_charges_e": {"Ba": 2.55, "Ge": 3.05, "O": -1.68, "Si": 3.2}}, "run_times": ["r²SCAN+rVV10 relaxation, perturbation theory with a field and Allen–Feldman sums in our DFT code (99 atoms): 421 s on 16 vCPUs (AMD EPYC)."]}